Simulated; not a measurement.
{"formula": "Sr2Au4InSi3", "space_group": "P-4m2", "property": "Mössbauer parameters", "of": {"nucleus": "197Au"}, "method": {"name": "r²SCAN", "program": "dft", "known_error": "Those of linear gold(I) were 11 to 38% too small, and those of square-planar gold(III) up to 1.9 mm/s off, most of all where the measured one is near zero."}, "notes": ["Spin–orbit coupling is left out, which can move the gradients at and beside Au and In. In our tests it moved some heavy elements' by next to nothing, and Bi's in Bi₂Se₃ by over half.", "The line was fitted to shifts from −1.47 to +2.45 mm/s, so one outside that range may be further off."], "caution": "Some of these results are doubtful; see the notes after them.", "values": {"sites": {"Au1": {"isomer_shift_mm_per_s": null, "quadrupole_splitting_mm_per_s": -0.52, "Vzz_1e21_V_per_m2": -4.9, "asymmetry": 0, "Vzz_axis": "along c"}, "Au2": {"isomer_shift_mm_per_s": null, "quadrupole_splitting_mm_per_s": -0.41, "Vzz_1e21_V_per_m2": -3.85, "asymmetry": 0, "Vzz_axis": "along c"}, "Au3": {"isomer_shift_mm_per_s": null, "quadrupole_splitting_mm_per_s": -1.26, "Vzz_1e21_V_per_m2": -11.7, "asymmetry": 0.28, "Vzz_axis": "along c (towards a neighbouring Si)"}}}, "structure": {"cell": {"a": 4.417, "c": 10.799}, "sites": [["Sr", "2g", 0, 0.5, 0.2391], ["Au", "1a", 0, 0, 0], ["Au", "1b", 0.5, 0.5, 0], ["Au", "2g", 0, 0.5, 0.6493], ["In", "1c", 0.5, 0.5, 0.5], ["Si", "1d", 0, 0, 0.5], ["Si", "2g", 0, 0.5, 0.8763]], "relaxed_in": "r²SCAN", "starting_structure": "a calculated one from the Alexandria database"}, "ground_state": {"method": "r²SCAN", "program": "dft", "energy_above_hull_meV_per_atom": 36, "magnetic_order": "none"}, "notes_on_the_results": {"notes": ["The parameters are for atoms at rest. Velocities are for the γ ray of 77.3 keV. The splitting has the sign of eQVzz, for the ground level's tabulated quadrupole moment Q of +547 mb (Stone, IAEA, INDC(NDS)-0833, 2021). A site's number counts its element's sites in the structure's order.", "At Au1 the isomer shift comes out as +2.84 mm/s.", "At Au2 the isomer shift comes out as +2.85 mm/s.", "At Au2, a coarser mesh of k-points changes the quadrupole splitting by 0.03 mm/s.", "At Au3 the isomer shift comes out as +4.26 mm/s.", "By Löwdin's projections in the DFT code, Au1's d orbitals hold 9.57 electrons, and dxy + dx²−y² − (dxz + dyz)/2 − dz² is +0.02, with z along the axis of Vzz; Au2's d orbitals hold 9.57 electrons, and dxy + dx²−y² − (dxz + dyz)/2 − dz² is +0.01, with z along the axis of Vzz; Au3's d orbitals hold 9.57 electrons, and dxy + dx²−y² − (dxz + dyz)/2 − dz² is +0.03, with z along the axis of Vzz. These counts move charge from anions to cations, so they compare only between sites with like neighbours, and to about 0.03 electron. A positive imbalance makes Vzz more positive, but uneven p orbitals, which aren't counted, often outweigh it.", "The isomer shift is against a source in Pt, from the density at the nucleus by a straight line that is fitted to the measured shifts of 12 sites. It misses those by nearly a fifth of their range, so the shift isn't given as a value."]}, "run_times": {"this_property": ["r²SCAN single point with electric field gradients (10 atoms, 1,960 k-points): 3.6 min on 4 vCPUs (Intel Xeon).", "r²SCAN single point with electric field gradients on a coarser k-mesh as a check (10 atoms, 864 k-points): 1.7 min on 4 vCPUs (Intel Xeon).", "r²SCAN single point (10 atoms, 432 k-points): 39 s on 4 vCPUs (AMD EPYC).", "Together these used 24 vCPU-minutes."]}}